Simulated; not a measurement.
{"material": "amorphous W₆₅Al₁₉Ni₁₆", "nominal_atomic_percent": {"Al": 19.0, "Ni": 16.0, "W": 65.0}, "how_its_cells_were_made": "The learned potential PET-MAD-S 1.6 cooled 6 melts of about 100 atoms (starting temperature 3000 to 3300 K) at 33 to 100 K/ps, with its pressure corrected to DFT's, to 45% of their starting temperature, and then to 300 K in a few ps. VASP, in r²SCAN at one k-point, without spin, then relaxed each glass's atoms and volume at 0 K. So fast a quench leaves more disorder than a real glass has, and the composition may really crystallise or unmix.", "cell": "Number 5 of 6. One cell's values scatter about the glass's.", "atoms_in_the_cell": {"Al": 18, "Ni": 16, "W": 63}, "structure": {"method": "A learned potential's quench, relaxed in r²SCAN by VASP.", "cubic_cell_side_angstrom": 11.359, "positions_angstrom": {"Al": [[3.38, 10.18, 8.12], [3.78, 5.61, 7.31], [7.65, 5.84, 3.2], [8.36, 9.6, 1.17], [2.85, 2.95, 6.14], [9.12, 7.52, 9.72], [7.09, 0.27, 3.03], [5.82, 9.74, 1.59], [6.49, 9.09, 5.99], [4.63, 5.55, 9.98], [9.17, 2.04, 2.48], [11.11, 0.2, 1.75], [6.16, 2.57, 1.87], [8.57, 1.84, 10.08], [7.75, 6.74, 7.59], [0.68, 1.72, 5.38], [8.37, 4.38, 9.53], [6.65, 0.54, 6.01]], "Ni": [[10.38, 9.51, 8.49], [4.35, 1.03, 7.12], [1.33, 9.77, 9.34], [6.88, 6.22, 10.01], [6.99, 7.69, 1.73], [11.21, 8.24, 4.75], [0.22, 2.18, 3.03], [11.22, 0.07, 6.99], [8.04, 9.01, 7.94], [9.02, 0.49, 0.65], [7.32, 9.31, 3.61], [0.54, 3.75, 6.47], [8.41, 3.49, 0.59], [8.02, 7.48, 5.03], [1.89, 1.81, 1.28], [9.43, 10.47, 3.05]], "W": [[8.32, 2.72, 7.05], [9.51, 7.74, 2.74], [10.12, 5.97, 4.68], [3.87, 3.32, 8.77], [7.3, 2.65, 4.3], [5.47, 3.21, 6.23], [10.72, 9.45, 11.11], [2.57, 11.11, 5.77], [10.79, 4.69, 10.4], [1.85, 1.16, 8.14], [4.06, 0.93, 9.84], [4.68, 7.5, 0.33], [5.4, 4.48, 3.74], [3.21, 5.94, 2.07], [6.13, 3.38, 10.65], [2.16, 5.56, 10.76], [6.35, 1.81, 8.53], [9.31, 9.75, 5.71], [1.86, 8.22, 0.03], [6.01, 10.55, 8.45], [0.53, 9.14, 2.26], [1.62, 2.69, 10.23], [1.85, 11.02, 0.16], [5.38, 7.87, 8.4], [1.12, 4.36, 4.23], [1.11, 9.2, 6.88], [4.19, 9.82, 10.65], [3.29, 5.8, 4.66], [2.21, 0.18, 3.14], [5.86, 5.26, 1.26], [3.86, 8.26, 6.23], [10.15, 4.66, 2.33], [3.12, 3.07, 3.16], [8.35, 10.51, 9.94], [10.16, 5.1, 7.66], [4.76, 1.45, 4.28], [5.1, 7.68, 3.43], [1.52, 4.7, 8.37], [2.83, 7.59, 8.89], [6.22, 4.73, 8.05], [0.87, 6.64, 3.03], [4.26, 0.61, 1.55], [10.13, 7.55, 6.89], [5.76, 6.39, 5.79], [10.96, 0.38, 9.76], [0.15, 10.69, 4.47], [2.26, 8.68, 4.27], [8.45, 6.05, 0.61], [3.32, 9.3, 1.95], [10.66, 2.63, 8.48], [10.89, 6.85, 0.53], [6.75, 8.7, 10.58], [9.9, 3.37, 4.89], [1.25, 6.51, 6.26], [10.82, 2.38, 0.29], [3.74, 3.47, 0.44], [7.83, 4.91, 5.65], [6.36, 0.48, 11.25], [1.17, 4.18, 1.4], [0.32, 7.26, 9.21], [9.27, 0.87, 5.01], [8.84, 0.25, 7.68], [4.78, 10.2, 4.13]]}}, "density": {"method": "The volume that VASP's r²SCAN gave after the learned potential's quench.", "known_error": "Against 31 measured amorphous metals it was 3% high on average, and its root-mean-square error in a change was 9%.", "g_per_cm3": 14.7}, "resistivity": {"method": "Calculated by the Kubo–Greenwood formula, in r²SCAN without spin, by our plane-wave PAW DFT code, at 500 eV on a shifted 3×3×3 mesh. The formula's delta function is broadened to a half-width of 0.1 eV at 1/e of its height. The conductivity is averaged over the axes. The structure is VASP's relaxed one, with no thermal motion, so the temperature enters only by the Fermi function. Spin–orbit coupling, localisation beyond the cell, and a real sample's impurities, voids and surfaces are left out.", "known_error": "It narrowly missed our bar on 93 measured amorphous metals with under 40% of Mn, Fe and Co. It was about 10% low on average, and the root-mean-square error of the logarithm was 26% (32% among films), against 53% for one constant. By a split made afterwards, the 71 that are based on transition metals give 21% against 28%, with 83% of clearly different pairs in the right order, where our bar is 85%. All ten that measure over 300 µΩ cm came out at 0.4 to 0.7 of that. Only one of the 93 held nitrogen, and none was a boride or phosphide of an early transition metal.", "cautions": ["Some of these results are doubtful; see the notes after them."], "at_300_k_microohm_cm": 159.0, "at_other_broadenings_microohm_cm": {"0.05 eV": 157.0, "0.2 eV": 157.0, "0.4 eV": 147.0}, "notes_on_the_results": {"cautions": ["In this cell, the program found no broadening at which the conductivity is level at 300 K.", "Among the checked alloys that were calculated at 100 to 200 µΩ cm, one constant did as well as this method (22%), so a small difference from another such alloy may not be real."]}}, "density_of_states": {"method": "Our sums over the same levels, in r²SCAN without spin, by our plane-wave PAW DFT code, each broadened by exp(−x²/s²) with s = 0.15 eV, and counting both spins.", "known_error": "It wasn't checked against measurements. A measured Sommerfeld coefficient is larger than the bare one, by the electrons' coupling to vibrations and spins.", "at_the_fermi_level_per_ev_and_atom": 0.64}, "run_times": ["r²SCAN ground state and Kubo–Greenwood sums in our DFT code (97 atoms): 161 s on 16 vCPUs (AMD EPYC)."]}